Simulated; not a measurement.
{"formula": "Sr4PdAu", "space_group": "C2/c", "property": "relaxed structure and formation energy", "method": {"name": "r²SCAN+rVV10", "program": "dft", "known_error": "On layered crystals in our tests, it missed measured formation enthalpies by 0.08 eV per atom and volumes by 1.9% on average. Its competing phases and elements may have used any of our builds. Put on one zero, their energies agreed within 0.13 meV per atom in nine of ten, but about one magnetic run in fifty ended in another state."}, "notes": ["A learned potential took the relaxation's first steps, and DFT finished it. No distortion of lower symmetry was looked for, except any that an order of spins or orbitals brings, so the crystal may be unstable against one.", "The values with spin–orbit coupling rest on a further run, with no atom moved. All the others leave it out.", "The hull is built from a list of measured and predicted phases of these elements, in the same method. Most of those were relaxed by a learned potential and then loosely by DFT, which in a few left the potential's cell as it was.", "In our tests the cohesive energies of 22 transition metals missed by 0.4 eV per atom on average, and a compound carries its elements' errors in proportion.", "The states at the Fermi level are averaged over about 0.1 eV.", "A label such as Sr1 counts that element's sites, in the structure's order.", "Our list of phases has no other structure of this formula, so none was compared."], "caution": "Some of these results are doubtful; see the notes after them.", "values": {"formation_energy_eV_per_atom": -0.43, "energy_above_hull_meV_per_atom": 69, "cohesive_energy_eV_per_atom": 3.1, "band_gap_eV": 0.0, "states_at_fermi_level_per_eV_per_atom": 0.69, "unenhanced_sommerfeld_coefficient_mJ_per_K2_per_mol_of_atoms": 1.63, "density_g_per_cm3": 4.58, "volume_Å3_per_atom": 39.5, "magnetic_order": "none", "formation_energy_with_spin_orbit_eV_per_atom": -0.425, "band_gap_with_spin_orbit_eV": 0.0, "states_at_fermi_level_with_spin_orbit_per_eV_per_atom": 0.71, "dimensions_of_bonding": 2, "is_polar": false, "nearest_neighbours_Å": {"Sr–Pd": 2.98, "Sr–Au": 3.05}, "neighbours": {"Sr1": "1 Pd at 2.98 Å and 1 Au at 3.05 Å (Pd–Sr–Au 95°)", "Sr2": "2 Pd at 3.04 and 3.09 Å and 2 Au at 3.14 and 3.15 Å", "Pd": "6 Sr (2 at 2.98, 2 at 3.04 and 2 at 3.09 Å) [octahedron, angles 85 to 94°]", "Au": "6 Sr (2 at 3.05, 2 at 3.14 and 2 at 3.15 Å) [octahedron, angles 85 to 98°]"}, "lowest_mixture_of_other_formulas": [{"formula": "Sr7Pd3", "space_group": "Pnma", "share_of_atoms": 0.556, "formation_energy_eV_per_atom": -0.401, "structure_is_by_analogy": true}, {"formula": "Sr3Au2", "space_group": "R-3", "share_of_atoms": 0.347, "formation_energy_eV_per_atom": -0.659, "structure_is_from": "the Materials Project"}, {"formula": "Sr5Au2", "space_group": "C2/c", "share_of_atoms": 0.097, "formation_energy_eV_per_atom": -0.485, "structure_is_by_analogy": true}], "energy_above_that_mixture_meV_per_atom": 69}, "structure": {"cell": {"a": 8.928, "b": 17.273, "c": 7.587, "beta": 125.88}, "sites": [["Sr", "8f", 0.241, 0.1891, 0.2463], ["Sr", "8f", 0.2434, 0.0545, 0.7423], ["Pd", "4e", 0, 0.071, 0.25], ["Au", "4e", 0, 0.5725, 0.25]], "relaxed_in": "r²SCAN+rVV10", "before_relaxation": {"source": "a calculated one from the Alexandria database", "space_group": "C2/c", "cell": {"a": 9.037, "b": 17.308, "c": 7.672, "beta": 125.85}, "sites": [["Sr", "8f", 0.239, 0.1915, 0.2453], ["Sr", "8f", 0.2434, 0.0536, 0.7421], ["Pd", "4e", 0, 0.0729, 0.25], ["Au", "4e", 0, 0.5756, 0.25]]}}, "notes_on_the_results": {"notes": ["The strongest bonds, judged by their lengths, form layers, and the shortest contact between those is Sr–Sr at 4.31 Å.", "The formation energy is relative to fcc Sr (ferromagnetic in r²SCAN+rVV10, unlike the real metal; the moments lower that metal by about 8 meV per Sr atom), fcc Pd (ferromagnetic in r²SCAN+rVV10, unlike the real metal; the moments lower that metal by about 10 meV per Pd atom) and fcc Au.", "No lower state came from starting with parallel spins.", "The Sr–Sr contact of 4.31 Å isn't counted as a bond, but is at most 5% longer than the bonds in Sr metal, so the crystal's bonding may well be three-dimensional after all."]}, "run_times": {"relaxation_and_ground_state": ["The learned potential PET-MAD, first guess at the structure, which DFT may not use (12 atoms): 14 s on 4 vCPUs (Intel Xeon).", "r²SCAN+rVV10 single point (12 atoms, 3×3×3 k-mesh, spin-polarised): 78 s on 4 vCPUs (AMD EPYC).", "r²SCAN+rVV10 single point, 3 runs (12 atoms, 75 k-points, light settings): from 7 s to 21 s (spin-polarised) on 16 vCPUs (AMD EPYC), summing to 42 s.", "r²SCAN+rVV10 relaxation, 2 runs (12 atoms): 18 s (72 k-points, 6 steps) and 24 s (180 k-points, 4 steps) on 16 vCPUs (AMD EPYC).", "r²SCAN+rVV10 single point with band energies (12 atoms, 120 k-points, bands at 169 k-points): 24 s on 16 vCPUs (AMD EPYC).", "r²SCAN+rVV10 single point with density of states (12 atoms, 40 k-points, 320-point k-mesh for the density of states): 20 s on 16 vCPUs (AMD EPYC).", "r²SCAN+rVV10+SOC single point with density of states (12 atoms, 40 k-points, 320-point k-mesh for the density of states): 76 s on 16 vCPUs (Intel Xeon).", "Together these used 61 vCPU-minutes."]}}